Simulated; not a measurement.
{"formula": "HfS2", "space_group": "P-3m1", "property": "a dopant's or impurity's charge states, levels and formation energy", "of": {"defect": "Zr on Hf's site"}, "series": ["Guests on Hf's site in HfS2 (P-3m1)", "Zr on Hf's site in different crystals"], "results": {"r²SCAN+rVV10": {"method": {"name": "r²SCAN+rVV10 supercell at one k-point, searched from several starting structures in PBEsol, corrected for its size, and set against HSE06's band edges, with the energies of the states that are stable or nearly so from a larger supercell of 108 atoms at four k-points", "program": "VASP 6.6.1 for the supercells and the alignment of the band edges, and our DFT code for the host's permittivities, gap in HSE06 and competing phases, with our own scripts for the search, the relaxations and the size correction", "known_error": "As it's run here, against 33 measured levels of 4d and 5d metals on a site (21 in Si or Ge), this method was 0.18 eV off on average, or 14% of the gap (35% at worst), and mostly too high, where guessing mid-gap is 26% off. Any that it didn't find in the gap (5) count as at its edge. That passed our mark. The tests of the method as it's run here weren't blind: the calculation, and our rules for which values count, were refined after results on those cases had been seen, though nothing was fitted to them. Formation energies were checked only for 8 interstitial 3d metals in Si, and were 0.43 eV (16%) from measured ones on average, and mostly too low.", "formation_energies": "They are VASP's, all lowered by 0.06 eV, which is our DFT code's difference from it on single points at a charge of 0, each with its own elements. That is because VASP's PAW files here are lighter."}, "values": {"host_band_gap_in_HSE06_eV": 1.85, "stable_charges": [0], "transition_levels": [], "formation_energy_with_fermi_level_at_valence_band_top_eV": {"0": 0.01}, "formation_energy_with_fermi_level_in_mid_gap_eV": 0.01, "growth_for_these_energies": {"favours_the_defect": "most", "chemical_potentials_from_elements_at_0_K_eV": {"Zr": -4.66, "Hf": -4.68}, "in_equilibrium_with": ["solid ZrS₂ from the Materials Project"]}}, "bader_charges": {"method": "Bader's partition of r²SCAN+rVV10's density in our DFT code, on VASP's structures and spins, in units of e. They are usually much smaller than formal charges.", "by_the_cell's_charge": {"0": {"guest": 2.2, "atom_that_it_replaces": 2.25, "nearest_neighbours": [{"element": "S", "count": 6, "mean_charge": -1.11, "in_the_perfect_crystal": -1.12}]}}}, "second_code": {"method": "Our DFT code repeated the stable states in r²SCAN+rVV10 as single points on VASP's structures and spins, with its own PAW files and its own energies of the elements. It then searched each for a lower electronic state, with the spin free and the atoms held. The structures, the band edges, any change in a larger supercell and any hydrogen-like estimate are taken from the first calculation, so those aren't checked.", "formation_energy_from_the_elements_in_mid_gap": {"VASP_eV": 0.07, "dft_eV": 0.02}, "search_by_charge": {"0": "It found no state more than 0.05 eV lower."}}}, "HSE06": {"method": {"name": "HSE06 supercell at one k-point, with the atoms relaxed from where r²SCAN+rVV10 left them after a search in PBEsol, and corrected for its size, with r²SCAN+rVV10's changes of energy in a larger supercell of 108 atoms at four k-points", "program": "Our DFT code, after the semilocal runs in VASP 6.6.1, with our own scripts for the search, the relaxations and the size correction", "known_error": "As it's run here, against 33 measured levels of 4d and 5d metals on a site (21 in Si or Ge), this method was 0.12 eV off on average, or 10% of the gap (32% at worst), and mostly too high, where guessing mid-gap is 26% off. Any that it didn't find in the gap (6) count as at its edge. That passed our mark. The tests of the method as it's run here weren't blind: the calculation, and our rules for which values count, were refined after results on those cases had been seen, though nothing was fitted to them."}, "values": {"host_band_gap_eV": 1.86, "stable_charges": [0], "transition_levels": []}}, "DD-RSH-CAM": {"method": {"name": "DD-RSH-CAM supercell at one k-point, with the atoms relaxed from where r²SCAN+rVV10 left them after a search in PBEsol, and corrected for its size, with r²SCAN+rVV10's changes of energy in a larger supercell of 108 atoms at four k-points", "program": "Our DFT code, after the semilocal runs in VASP 6.6.1, with our own scripts for the search, the relaxations and the size correction", "known_error": "As it's run here, against 31 measured levels of 4d and 5d metals on a site (21 in Si or Ge), this method was 0.17 eV off on average, or 13% of the gap (32% at worst), and mostly too high, where guessing mid-gap is 25% off. Any that it didn't find in the gap (6) count as at its edge. That passed our mark. It gave no value for 2 more. The tests of the method as it's run here weren't blind: the calculation, and our rules for which values count, were refined after results on those cases had been seen, though nothing was fitted to them."}, "values": {"host_band_gap_eV": 2.07, "stable_charges": [0], "transition_levels": []}}}, "agreement": "The functionals r²SCAN+rVV10, HSE06 and DD-RSH-CAM agree that this defect stays neutral, with no donor or acceptor level. These results aren't independent: the hybrids start from r²SCAN+rVV10's structures and spins, or from each other's, and try no other charge, and r²SCAN+rVV10 takes HSE06's band edges.", "formation_energy_from_the_elements_in_mid_gap": {"about": "The guest comes from its element at 0 K, and any atom that it replaces returns to its own, so no compound limits their chemical potentials. The Fermi level is in the middle of HSE06's gap, and each method has its own lowest charge there. The elements have r²SCAN's structures and magnetic orders in each method, but for weak moments and moves worth under 0.05 eV, and any change that r²SCAN found in a larger supercell is added in each. Unless it's noted otherwise, the r²SCAN and rev-vdW-DF2 values are VASP's, shifted by our DFT code's difference from it on single points in r²SCAN. The HSE06 value comes from the same code and supercells as its levels, with no dispersion forces. The rev-vdW-DF2 value comes from single points in VASP on r²SCAN's structures and spins, at each charge within 0.5 eV of the lowest in r²SCAN. HSE06's and rev-vdW-DF2's formation energies haven't been checked against measurements. HSE06's value rests on elemental Hf and Zr, and a hybrid is poorly suited to a metal with partly filled d bands.", "r²SCAN+rVV10": {"program": "VASP, shifted towards our DFT code", "charge": 0, "energy_eV": 0.02}, "HSE06": {"program": "our DFT code", "charge": 0, "energy_eV": 0.04, "by_charge_with_fermi_level_at_valence_band_top_eV": {"0": 0.04}}, "rev-vdW-DF2": {"program": "VASP, shifted towards our DFT code", "charge": 0, "energy_eV": -0.01}, "agreement": {"on_the_sign": "too near zero to tell", "spread_eV": 0.05}}, "explaining_quantities": {"about": "These are for the first supercell, and the charges that came out stable, except those whose energy is only an estimate. Each functional relaxes from the last one's structure, and stops once it's predicted to gain under 8 meV more (16 in r²SCAN, after its first step), so distances may be a few hundredths of an Å off its own minimum, or still the last one's. One k-point can split bonds that should be equal, by as much as 6% for a soft centre in a narrow gap, and so a splitting of that size doesn't show a real distortion. A guest's move off its site may be false too. Orbitals are Kohn–Sham ones at the supercell's one k-point, which misses the band edges, and count from that functional's own valence-band top with no correction for the cell's charge, so they aren't transition levels. The nearest atoms needn't all be bonded.", "host_band_edges_on_r²SCAN+rVV10's_structure_with_the_mean_potentials_aligned": {"r²SCAN+rVV10": {"valence_band_top_eV": 0.0, "conduction_band_bottom_eV": 1.35}, "HSE06": {"valence_band_top_eV": -0.3, "conduction_band_bottom_eV": 1.55}}, "host_static_permittivity_in_r²SCAN_principal_values": [5.4, 35.5, 35.5], "r²SCAN+rVV10": {"moments_and_shares": "within VASP's atomic spheres", "nearest_atoms_of_the_replaced_atom_Å": {"S": [2.54, 2.54, 2.54, 2.54, 2.54, 2.54]}, "by_charge": {"0": {"no_atom_moved_in_this_functional": true, "nearest_atoms_Å": {"S": [2.56, 2.56, 2.56, 2.56, 2.56, 2.56]}, "guest_off_its_site_Å": 0.01, "largest_move_of_a_host_atom_Å": 0.03, "the_cell's_moment_μB": 0, "highest_filled_orbital": {"eV": -0.19, "percent_on_the_guest": 0}, "lowest_empty_orbital": {"eV": 1.56, "percent_on_the_guest": 11}}}}, "HSE06": {"moments_and_shares": "Hirshfeld's and Voronoi's, in our DFT code", "nearest_atoms_of_the_replaced_atom_Å": {"S": [2.54, 2.54, 2.54, 2.54, 2.54, 2.54]}, "by_charge": {"0": {"nearest_atoms_Å": {"S": [2.54, 2.54, 2.54, 2.54, 2.54, 2.54]}, "guest_off_its_site_Å": 0.0, "largest_move_of_a_host_atom_Å": 0.01, "the_cell's_moment_μB": 0, "highest_filled_orbital": {"eV": -0.21, "percent_on_the_guest": 0}, "lowest_empty_orbital": {"eV": 2.08, "percent_on_the_guest": 8}}}}, "DD-RSH-CAM": {"moments_and_shares": "Hirshfeld's and Voronoi's, in our DFT code", "nearest_atoms_of_the_replaced_atom_Å": {"S": [2.54, 2.54, 2.54, 2.54, 2.54, 2.54]}, "by_charge": {"0": {"nearest_atoms_Å": {"S": [2.54, 2.54, 2.54, 2.54, 2.54, 2.54]}, "guest_off_its_site_Å": 0.0, "largest_move_of_a_host_atom_Å": 0.01, "the_cell's_moment_μB": 0, "highest_filled_orbital": {"eV": -0.21, "percent_on_the_guest": 0}, "lowest_empty_orbital": {"eV": 2.29, "percent_on_the_guest": 7}}}}}, "structure": {"host": {"relaxed_in": "r²SCAN+rVV10", "relaxed_by": "our DFT code", "cell": {"a": 3.63, "c": 5.88}, "sites": [["Hf", "1a", 0, 0, 0], ["S", "2d", "1/3", "2/3", 0.2446]], "starting_structure": "a calculated one from the Materials Project"}, "defect_in_r²SCAN+rVV10": {"supercell_vectors_Å": [[10.891, 0.0, 0.0], [5.446, 9.432, 0.0], [0.0, 0.0, 11.76]], "the_16_nearest_atoms_from_the_guest_by_charge_Å": {"0": [["S", 0.0, 2.12, 1.43], ["S", -1.84, -1.06, 1.43], ["S", 1.84, -1.06, 1.43], ["S", -1.83, 1.06, -1.44], ["S", 0.0, -2.12, -1.44], ["S", 1.84, 1.06, -1.44], ["Hf", 3.63, 0.0, 0.0], ["Hf", -1.82, 3.15, 0.0], ["Hf", -3.63, 0.0, -0.01], ["Hf", -1.81, -3.15, 0.0], ["Hf", 1.82, 3.15, -0.01], ["Hf", 1.82, -3.15, -0.01], ["S", 0.0, -4.19, 1.42], ["S", -3.63, 2.09, 1.42], ["S", 0.0, 4.19, -1.43], ["S", 3.63, 2.1, 1.43]]}}}, "notes": {"on all the methods": ["Charges from +2 to −2 were calculated, in a supercell of 54 atoms whose images lie 10.9 Å apart. There, at one mean-value k-point, away from Γ, VASP relaxed 23 defect structures with PBEsol, and then, with r²SCAN+rVV10, the best at each charge that the defect held. A relaxation stops, often at its first step in the second functional, once it is predicted to gain under 4 meV more in the first or 8 meV in the second (16 after its first step), and that gain is counted. One that runs out of steps may have up to 50 meV left. The size correction (after Kumagai and Oba) uses a static permittivity of 5 to 36 by axis. Of the structures in PBEsol, 4 began from random distortions, at a charge of 0. Where PBEsol left other forms near the best there, the lowest few were relaxed in r²SCAN+rVV10 too. That stage found no clearly lower state that is counted.", "An electron that might trap itself beside it wasn't sought.", "Only the nearest neighbours are listed, so longer bonds may be left out.", "Every value leaves out spin–orbit coupling, which in r²SCAN+rVV10 hardly changes the host's gap.", "The host was relaxed with its symmetry kept. On a coarser k-mesh that both codes took, VASP's gap with the supercell's PAW files differs from our DFT code's in HSE06 by −0.019 eV (−1.0%), and in DD-RSH-CAM by −0.070 eV (−3.4%). The conduction-band bottom is set by our DFT code's gap, so depths below it from VASP's cells would change by as much against VASP's own.", "DD-RSH-CAM's share of exact exchange comes from the electronic permittivity in r²SCAN, and wasn't made self-consistent. Fitted to the screening in the random-phase approximation on r²SCAN's bands, its inverse range is 1.31 Å⁻¹.", "The search can still miss a lower structure. In 91 settled defects of a random sample, twelve further random starting structures at each charge that they held lowered the least energy at some Fermi level by over 0.1 eV in 11, in r²SCAN's first supercell. The median of those falls was 0.4 eV (17% of the gap), and the largest 1.9 eV. Counting unstable charges too, 27 of 424 states fell by over 0.1 eV. This record's values include no such further random structures.", "To scale any error here, 0.1 eV is 5.4% of this crystal's gap in HSE06. The tests and other runs of ours that the methods' notes cite mostly used earlier builds of the programs."], "on r²SCAN+rVV10": ["Aligned by the mean electrostatic potential, HSE06's valence-band top lies 0.30 eV below r²SCAN+rVV10's, and its conduction-band bottom 0.20 eV above r²SCAN+rVV10's, whose gap is 1.35 eV with the supercell's settings. Unless it is said below, a deep level stays put while those edges move, so its depth changes by that edge's shift.", "With r²SCAN+rVV10, VASP also relaxed the states that are stable or nearly so in a larger supercell, of 108 atoms whose images lie 13.9 Å apart, and corrected them likewise. That changed their energies by +0.01 eV at 0. In that cell they and the perfect crystal were last relaxed with four k-points in place of one, which by itself changed their energies by up to 0.01 eV. The results include those changes, while the structures are the first cell's. Any other charge takes the change of the nearest one that was repeated. Counting from the valence-band top, the first cell alone gave no level in the gap.", "The defect is neutral at every Fermi level, with no level in the gap.", "At a charge of 0, it has 6 S at 2.56 Å, where Hf had 6 S at 2.54 Å.", "Where Zr has a partly filled d or f shell, its levels are less sure, since r²SCAN misplaces such a shell.", "With the Fermi level at the valence-band top, the formation energy is 1.28 eV at a charge of +2. By these runs that charge is never stable, and in a larger cell the defect may not keep it.", "The chemical potentials rest on energies at 0 K in r²SCAN+rVV10, by our DFT code, of the elements, the host and any competing phases, each relaxed within its symmetry and searched for lower magnetic states in small cells. Those phases were picked from lists of known and predicted crystals by earlier calculations and learned potentials' estimates, so one may have been missed. Unmeasured cells that seem to be only the host with a little of the guest weren't counted.", "The formation energy depends only on the difference between the two chemical potentials, and other pairs may give the same."], "on HSE06": ["Our DFT code then relaxed the perfect cell and two of the defect's structures in HSE06, on the same lattice but without dispersion forces. The perfect cell's atoms moved by up to 0.01 Å, which gained 0.01 eV, and the defect's structures were given the same moves beforehand. The valence-band top and the gap of 1.86 eV are HSE06's by our DFT code for the crystal's own cell, whose atoms were relaxed likewise, but on a k-mesh and with its symmetry kept. That widened the gap by 0.01 eV.", "At each structure's end our DFT code searched for a lower electronic state, with the net spin free. The atoms were held in that search, so it can miss a state that is lower only once they have moved. For the states that count it found none more than 0.03 eV lower.", "With r²SCAN+rVV10, VASP also relaxed the states that are stable or nearly so in a larger supercell, of 108 atoms whose images lie 13.9 Å apart, and corrected them likewise. That changed their energies by +0.01 eV at 0. In that cell they and the perfect crystal were last relaxed with four k-points in place of one, which by itself changed their energies by up to 0.01 eV. HSE06 wasn't run in that cell, and its energies at those charges are given the same changes. Any other charge takes the change of the nearest one that was repeated.", "The defect is neutral at every Fermi level, with no level found in the gap. No positive state was found to be stable in the gap. No negative state was found to be stable in the gap.", "Counting from the valence-band top, the study from r²SCAN+rVV10's energies, in HSE06's gap of 1.85 eV on r²SCAN's structure, has no level in the gap.", "At a charge of 0, it has 6 S at 2.54 Å, where Hf had 6 S at 2.55 Å.", "The defect's own relaxation in HSE06 gained 0.03 eV at +2 and 0.01 eV at 0.", "Where Zr has a partly filled d or f shell, its levels are less sure, since its starting structures and spins come from semilocal functionals, and a hybrid too can misplace such a shell."], "on DD-RSH-CAM": ["Our DFT code then relaxed the perfect cell and two of the defect's structures in DD-RSH-CAM, on the same lattice but without dispersion forces. The perfect cell's atoms moved by up to 0.01 Å, which gained 0.02 eV, and the defect's structures were given the same moves beforehand. The valence-band top and the gap of 2.07 eV are DD-RSH-CAM's by our DFT code for the crystal's own cell, whose atoms were relaxed likewise, but on a k-mesh and with its symmetry kept. That hardly changed the gap. DD-RSH-CAM's share of exact exchange falls from 100% at short range to 13% at long range, which is the inverse of the crystal's electronic permittivity, and is half way between at 0.4 Å. Where a band edge is made of d levels whose shell isn't full, DD-RSH-CAM's gap can be far too wide: by 1 to 3 eV in the monoxides from MnO to NiO (Liu et al., 2020, J. Phys.: Condens. Matter 32, 015502). In our tests it is 0.7 eV too wide in TiO₂, whose shell is empty, and in LiCoO₂, whose cobalt has no moment, it is 6.5 eV where HSE06 gives 4.2.", "At each structure's end our DFT code searched for a lower electronic state, with the net spin free. The atoms were held in that search, so it can miss a state that is lower only once they have moved. For the states that count it found none more than 0.03 eV lower.", "With r²SCAN+rVV10, VASP also relaxed the states that are stable or nearly so in a larger supercell, of 108 atoms whose images lie 13.9 Å apart, and corrected them likewise. That changed their energies by +0.01 eV at 0. In that cell they and the perfect crystal were last relaxed with four k-points in place of one, which by itself changed their energies by up to 0.01 eV. DD-RSH-CAM wasn't run in that cell, and its energies at those charges are given the same changes. Any other charge takes the change of the nearest one that was repeated.", "The defect is neutral at every Fermi level, with no level found in the gap. No positive state was found to be stable in the gap (though the crossing (+2/0) lies only 0.44 eV inside the valence band). No negative state was found to be stable in the gap.", "Counting from the valence-band top, the study from r²SCAN+rVV10's energies, in HSE06's gap of 1.9 eV, has no level in the gap.", "At a charge of 0, it has 6 S at 2.54 Å, where Hf had 6 S at 2.55 Å.", "The defect's own relaxation in DD-RSH-CAM gained 0.02 eV at +2 and 0.01 eV at 0.", "Where Zr has a partly filled d or f shell, its levels are less sure, since its starting structures and spins come from semilocal functionals, and a hybrid too can misplace such a shell."]}, "run_times": ["HSE06 single point, with a search for lower states, in our DFT code (54 atoms): 207 s on 8 vCPUs (AMD EPYC).", "HSE06 relaxation, with a search for lower states, in our DFT code, 3 runs (54 atoms): 173 to 709 s each on 8 vCPUs (AMD EPYC, Intel Xeon).", "HSE06 band edges of the host in our DFT code (3 atoms): 7 s on 16 vCPUs (AMD EPYC).", "HSE06 relaxation of the host's own cell in our DFT code (3 atoms): 13 s on 8 vCPUs (Intel Xeon).", "HSE06 band edges of the host in our DFT code (3 atoms): 11 s on 8 vCPUs (AMD EPYC).", "DD-RSH-CAM single point, with a search for lower states, in our DFT code (54 atoms): 289 s on 8 vCPUs (AMD EPYC).", "DD-RSH-CAM relaxation, with a search for lower states, in our DFT code, 3 runs (54 atoms): 166 to 518 s each on 8 vCPUs (AMD EPYC).", "DD-RSH-CAM band edges of the host in our DFT code (3 atoms): 7 s on 16 vCPUs (AMD EPYC).", "DD-RSH-CAM relaxation of the host's own cell in our DFT code (3 atoms): 11 s on 8 vCPUs (AMD EPYC).", "DD-RSH-CAM band edges of the host in our DFT code (3 atoms): 16 s on 8 vCPUs (Intel Xeon).", "HSE06 single point of a reference in our DFT code, 2 runs (2 atoms): 18 to 21 s each on 8 vCPUs (AMD EPYC).", "r²SCAN+rVV10 single point, with a search for lower states, in our DFT code, 2 runs (54 atoms): 42 to 132 s each on 8 vCPUs (AMD EPYC, Intel Xeon).", "r²SCAN+rVV10 single point of a reference in our DFT code, 2 runs (2 atoms): 17 to 22 s each on 8 vCPUs (Intel Xeon)."]}